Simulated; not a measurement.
{"title": "the first reaction of Br₂ near the Si–Si back bond of (*Si)₂SiCl₂, on Si(100)-(2×1), with one Cl on each dimer atom (after 1 Cl₂)", "sort": "an etchant's first reaction at a bond", "process": "chemical etching, by neutral molecules or atoms in a vacuum, with no ions, light or solvent", "equation": "the surface + Br₂(g) → Br (on its neighbour Si48 and the site's own Si49) + Br (on the site's own Si49), with the surface's Si48–Si49 (the named bond) parted", "notation": "A star marks an atom that is bound to the rest of the solid, a dot a dangling bond, and (g) one molecule or atom in the gas.", "surface": "Si(100)-(2×1), with one Cl on each dimer atom. The surface had already been through (*Si)₂(*SiCl)SiCl + Cl₂(g) → (*Si)₂SiCl₂ + *SiCl₂. Each earlier step gave the lowest such product that a search found, whatever its barrier.", "molecules": ["Br₂, bromine"], "method": {"slab": "The slab was cut from the bulk crystal, with 7 atomic layers and an H-capped back. The lowest 2 layers and their H are held. For this record DFT relaxed all but the 32 held atoms of the slab's 82 (Si₅₆H₁₆Cl₁₀), in a periodic cell of 10.87 by 10.87 Å at 90° (1.18 nm²) that is 27.5 Å high. The cell's sides and the held atoms' places were set beforehand, with our DFT code, another plane-wave PAW code.", "dft": "Plane-wave PAW DFT in VASP 6.6.1, with a cutoff of 500 eV, a 2×2 mesh of k-points shifted from Γ by 0.5 and 0.5 of a step, Gaussian smearing of 0.01 eV and a dipole correction. Each gas is one molecule in a box, at the same cutoff. The PAW datasets are VASP's Br_GW, Cl_h, H_GW and Si, whose projectors are applied in real space on slabs. Structures were converged on r²SCAN+rVV10's own forces, to 0.03 eV/Å unless a doubt says otherwise, by our optimiser, in which a learned potential only chooses the next point. Each energy is then a single point from a fresh start, with its total moment held at a whole number. Where a closed shell on a slab had orbitals that polarise easily, or a narrow gap, a start with opposed moments was tried too, and a triplet if that won, if the gap was narrow or, in r²SCAN+rVV10, if one atom had filled and empty levels close together. A molecule with a small gap was tried at other total moments. Other methods began from r²SCAN+rVV10's moments, and on a slab kept an open shell's total. The lowest state is given, and that search can miss a lower one. The values in HSE06-D3(BJ), rev-vdW-DF2 and RPBE are such single points on r²SCAN+rVV10's structures, and not those methods' own minima or saddles. RPBE has no dispersion term, so can put a state that dispersion binds, as it does a large adsorbed molecule, far too high. Short launches in RPBE start each run, seed its spins, and print the charges of r²SCAN+rVV10's orbitals, which they then hold still. Their energies and forces, of which VASP can warn, aren't used. HSE06's exact exchange is on VASP's coarser grid (PRECFOCK = Fast), which by an estimate puts about 1% of such cases off by 0.02 to 0.05 eV, or over 10% of a small value.", "search": "Paths were searched with the potential PET-MAD (PET-MAD-S 1.6, learned from r²SCAN without spin), with D3(BJ) added. From 5 choices of reacting atoms it relaxed 98 poses with the bonds half made, tried to climb from 16 of them to saddles, and drove the bonds from 10 other starts, and found 5 paths, repeats included. The choices were of these sorts: end on; side on. 4 of the lowest paths were then tried in DFT. The record gives one that runs downhill from the gas if there is one, and otherwise the lowest, preferring those without side reactions. Each saddle has a negative curvature in DFT, and was followed down on both sides. A lower path, or another reaction altogether, may exist. Any barrier between the gas and the path's start wasn't searched for in DFT. Beside those counts, a second search from 40 new starts, with another learned potential, offered DFT two further paths. Paths that begin after some other reaction were refused. That was so for 10 of the first search's tries, so another reaction may come first.", "clusters": "A value “on a cluster” is the slab's in HSE06-D3(BJ), plus the named method's less HSE06-D3(BJ)'s on H12Br2Cl2Si6, which is cut from each structure around the reacting atoms, with H on its 12 cut bonds. A gas is its own cluster. Those runs are PySCF's, all-electron and scalar-relativistic (X2C), with density fitting and no counterpoise correction. The functionals are in x2c-TZVPPall with added diffuse functions, and the VV10 and rVV10 terms are evaluated on densities that were converged without them. Whatever the cluster leaves out, such as most of a molecule's binding by dispersion, stays the hybrid's. As a test of the cut, the change from r²SCAN+rVV10 to HSE06-D3(BJ) in the barrier differs by 0.04 eV between cluster and slab, or 6% of that value. In six steps of deposition, ωB97M-V's values on a cluster lay a mean 0.07 eV (6%) from its values on the whole slab in our DFT code, mostly binding more, and 0.19 eV (25%) for one adsorption.", "zero_point_terms": "They are harmonic, from the vibrations of 10 atoms at and around the reacting bonds, with all the others held. DFT's are from central differences of 0.03 Å, which soften the turning of an X–H, so that a free H₂'s or HF's reads up to about 200i cm⁻¹. "}, "known_errors": ["Where 17 saddles from the same search were set against experiments, mostly for small molecules on silicon and metals, r²SCAN+rVV10's energy from the gas was off by 0.38 eV on average (70% of their mean size), and too low in 16. Against seven measured activation energies of eliminations from silanes, halodisilanes and germanes in the gas, r²SCAN+rVV10 with zero-point terms was off by 0.18 eV on average (8%), and missed our mark on the changes between like reactions (0.28 eV off, or about 100% of their mean size). On those molecules ωB97M-V (7%) and CCSD(T) (5%) met our marks. The highest step of one atom's removal didn't predict the measured activation energies of eight whole etches of Si and SiO₂, and missed our mark. Three of those, all by halogens or their atoms, had a stage for which no path to a stable product was found, and the other five were off by 0.8 eV on average (about 80%). These checks, and any counts of repeated searches, are from calculations in our DFT code, another code. The quickest 26 of 28 steps that were searched afresh in both codes had the same sort of outcome, though in one a search found only a part of the path. Their r²SCAN+rVV10 barriers and other energies differed by a mean 0.018 eV (under 2%), and by at most 0.05 eV but for two reaction energies (0.13 and 0.28 eV), whose searches probably found different products. The other 2 weren't compared.", "In a random 44 steps with a whole barrier, a harder search from another seed moved that by a mean 0.04 eV (3%), and lowered no highest saddle by over 0.05 eV, but in two it found only a barrier 0.3 or 0.5 eV (5 or 48%) higher. Of eight with a partial or stray path, it lowered one by 1.05 eV (75% of those barriers' mean). Of 11 with no barrier, it gave a saddle in one. ", "Energies are electronic ones, extrapolated to no smearing, with no zero-point, thermal or entropy terms and no spin–orbit coupling. They hold for this slab and coverage, and the slab's size wasn't varied for this case.", "A surface that earlier steps prepared may not be in its lowest form. ", "Only this bond was searched, so the etchant may react more easily at another. "], "doubts": ["Some of these results are doubtful; see the notes after them."], "reacting_bonds": {"mechanism_searched": "A search for the cleavage of just this bond found no path from the whole etchant and surface. So this one asked only for one Br–Br bond's parting beside it, and the equation tells what followed.", "how_the_search_began": "side on", "bonds_to_break": ["Br83–Br84"], "pairs_that_the_search_drew_together": ["Si49–Br83", "Si48–Br84"], "bonds_free_to_break_or_stay": ["Si49–Si48"]}, "outcome": "Two saddles were found on the path.", "values": [{"quantity": "barrier", "definition": "The energy of saddle 1 less that of the path's start. It's the path's largest rise from a minimum to a later saddle.", "eV": {"r²SCAN+rVV10": 0.69, "HSE06-D3(BJ)": 0.73, "rev-vdW-DF2": 0.58, "RPBE": 1.24, "ωB97M-V on a cluster": 0.88}, "agreement": "The slab's 3 methods with dispersion span 0.15 eV, or 22% of r²SCAN+rVV10's value.", "zero_point_term_to_add_eV": {"r²SCAN+rVV10": -0.01}}, {"quantity": "saddle's energy from the gas", "definition": "The energy of saddle 1 less that of the reactants apart. It's negative where the saddle lies below the gas's level.", "eV": {"r²SCAN+rVV10": 0.45, "HSE06-D3(BJ)": 0.43, "rev-vdW-DF2": 0.34, "RPBE": 1.41, "ωB97M-V on a cluster": 0.59}, "agreement": "The slab's 3 methods with dispersion agree on the sign, and span 0.11 eV, or 24% of r²SCAN+rVV10's value. RPBE, without dispersion, has the same sign as r²SCAN+rVV10.", "zero_point_term_to_add_eV": {"r²SCAN+rVV10": 0.0}}, {"quantity": "reverse barrier", "definition": "The energy of saddle 1 less that of the path's end. It's the largest such rise on the way back from the path's end.", "eV": {"r²SCAN+rVV10": 2.1, "HSE06-D3(BJ)": 2.11, "rev-vdW-DF2": 1.88, "RPBE": 1.72, "ωB97M-V on a cluster": 2.38}, "agreement": "The slab's 3 methods with dispersion span 0.23 eV, or 11% of r²SCAN+rVV10's value.", "zero_point_term_to_add_eV": {"r²SCAN+rVV10": -0.03}}, {"quantity": "largest rise", "definition": "Each method's own largest rise from one state to a later one, between the reactants and the products, among the states that it calculated. In r²SCAN+rVV10 it's from the path's start to saddle 1.", "eV": {"r²SCAN+rVV10": 0.69, "HSE06-D3(BJ)": 0.73, "rev-vdW-DF2": 0.58, "RPBE": 1.41, "ωB97M-V on a cluster": 0.88}, "agreement": "The slab's 3 methods with dispersion span 0.15 eV, or 22% of r²SCAN+rVV10's value.", "zero_point_term_to_add_eV": {"r²SCAN+rVV10": -0.01}}, {"quantity": "adsorption energy", "definition": "The energy of the path's start less that of the reactants apart. It's negative where the gas binds, before it reacts. Only places near the reacting sites were searched.", "eV": {"r²SCAN+rVV10": -0.24, "HSE06-D3(BJ)": -0.3, "rev-vdW-DF2": -0.24, "RPBE": 0.17, "ωB97M-V on a cluster": -0.29}, "agreement": "The slab's 3 methods with dispersion agree on the sign, and span 0.06 eV, or 25% of r²SCAN+rVV10's value. RPBE, without dispersion, has the opposite sign to r²SCAN+rVV10.", "zero_point_term_to_add_eV": {"r²SCAN+rVV10": 0.01}}, {"quantity": "reaction energy", "definition": "The energy of the path's end less that of the reactants apart. It's negative where the step releases energy. The product is the minimum in which this path ends, and may not be the lowest.", "eV": {"r²SCAN+rVV10": -1.65, "HSE06-D3(BJ)": -1.69, "rev-vdW-DF2": -1.53, "RPBE": -0.31, "ωB97M-V on a cluster": -1.78}, "agreement": "The slab's 3 methods with dispersion agree on the sign, and span 0.16 eV, or 10% of r²SCAN+rVV10's value. RPBE, without dispersion, has the same sign as r²SCAN+rVV10.", "zero_point_term_to_add_eV": {"r²SCAN+rVV10": 0.03}}], "rate_constants": {"about": "log₁₀ of rates in s⁻¹ over one saddle at one site, by harmonic transition-state theory. Each takes its method's energies, and r²SCAN+rVV10's quantum vibrations of the atoms that the zero-point terms cover, with those under 50 cm⁻¹ raised to that. The spread is that of the methods with dispersion. It isn't the whole error, since tunnelling, other paths, anharmonic motion and the other atoms' entropy are left out. None is given where a barrier is too low for the theory, or from a molecule that the method binds by under 3kT. They haven't been checked against measurements, and aren't rates of growth or etching.", "tables": [{"of": "From the gas over saddle 1. It's for a free site and an ideal gas at 1 Torr, and holds while adsorbed molecules mostly desorb again. None is given where they would mostly fill the site.", "rates": [{"celsius": 25, "log10_per_second": {"r²SCAN+rVV10": -6.8, "HSE06-D3(BJ)": -6.4, "rev-vdW-DF2": -5.0, "RPBE": -23.0, "ωB97M-V on a cluster": -9.2}, "spread_in_decades": 4.2}, {"celsius": 250, "log10_per_second": {"r²SCAN+rVV10": -3.2, "HSE06-D3(BJ)": -3.0, "rev-vdW-DF2": -2.2, "RPBE": -12.4, "ωB97M-V on a cluster": -4.6}, "spread_in_decades": 2.4}, {"celsius": 600, "log10_per_second": {"r²SCAN+rVV10": -1.2, "HSE06-D3(BJ)": -1.0, "rev-vdW-DF2": -0.5, "RPBE": -6.7, "ωB97M-V on a cluster": -2.0}, "spread_in_decades": 1.5}]}, {"of": "From the path's start over saddle 1. The molecule can desorb instead, so this doesn't rank gases by how readily they react.", "rates": [{"celsius": 25, "log10_per_second": {"r²SCAN+rVV10": 0.2, "HSE06-D3(BJ)": -0.4, "rev-vdW-DF2": 2.0, "RPBE": null, "ωB97M-V on a cluster": -3.1}, "spread_in_decades": 5.1}, {"celsius": 250, "log10_per_second": {"r²SCAN+rVV10": 5.2, "HSE06-D3(BJ)": 4.8, "rev-vdW-DF2": 6.2, "RPBE": null, "ωB97M-V on a cluster": 3.3}, "spread_in_decades": 2.9}, {"celsius": 600, "log10_per_second": {"r²SCAN+rVV10": 7.8, "HSE06-D3(BJ)": 7.6, "rev-vdW-DF2": 8.4, "RPBE": null, "ωB97M-V on a cluster": 6.7}, "spread_in_decades": 1.7}]}, {"of": "Backwards from the path's end over saddle 1.", "rates": [{"celsius": 25, "log10_per_second": {"r²SCAN+rVV10": -22.5, "HSE06-D3(BJ)": -22.7, "rev-vdW-DF2": -18.7, "RPBE": -16.0, "ωB97M-V on a cluster": -27.2}, "spread_in_decades": 8.5}, {"celsius": 250, "log10_per_second": {"r²SCAN+rVV10": -7.3, "HSE06-D3(BJ)": -7.4, "rev-vdW-DF2": -5.1, "RPBE": -3.5, "ωB97M-V on a cluster": -9.9}, "spread_in_decades": 4.8}, {"celsius": 600, "log10_per_second": {"r²SCAN+rVV10": 0.8, "HSE06-D3(BJ)": 0.8, "rev-vdW-DF2": 2.1, "RPBE": 3.1, "ωB97M-V on a cluster": -0.7}, "spread_in_decades": 2.8}]}]}, "states": {"about": "All of these are r²SCAN+rVV10's, unless a key names another method. An atom's number is its place in the cell, and a bonded neighbour is any atom within about 1.3 times the sum of the covalent radii, which at a saddle can be a mere contact. Energies count from the surface before the step, with any arriving gas far away. An imaginary wavenumber is from DFT's curvature along a direction that the optimiser's model gave, so its size is roughly a lower limit. A slab's gap and edges are those of the whole thin slab at its k-points, surface states and underside included, so they aren't the material's own. Those points omit Γ, so they can overstate even the slab's gap, and serve only to compare states. Where a molecule has no bound empty level, its LUMO is a state of its box. The dipole is the whole cell's, and is positive where its positive end is on top. Bader's charges are left out where their basins were doubtful, and on a slab with covalent bonds between like atoms, where their signs can mislead. Hirshfeld's are on another scale, and are usually several times smaller. ", "in_order": [{"state": "the surface before the step", "is": "a minimum", "lengths_Å": {"Si49–Si48": 2.41}, "bonded_neighbours_Å": {"Si48": "Si36 2.34, Si56 2.37, Si49 2.41, Si33 2.43", "Si49": "Cl73 2.04, Cl81 2.11, Si41 2.33, Si48 2.41"}, "hirshfeld_charges_e": {"Si48": -0.01, "Si49": 0.18}, "gap_eV": {"r²SCAN+rVV10": 1.62, "HSE06-D3(BJ)": 2.06}, "band_edges_from_the_vacuum_eV": {"r²SCAN+rVV10": {"highest_filled": -6.17, "lowest_empty": -4.55}, "HSE06-D3(BJ)": {"highest_filled": -6.46, "lowest_empty": -4.4}}, "dipole_e_Å": -0.62}, {"state": "the arriving gas", "is": "a molecule of Br₂", "lengths_Å": {"Br83–Br84": 2.29}, "bonded_neighbours_Å": {"Br83": "Br84 2.29", "Br84": "Br83 2.29"}, "hirshfeld_charges_e": {"Br83": 0.0, "Br84": 0.0}, "homo_lumo_gap_eV": {"r²SCAN+rVV10": 2.64, "HSE06-D3(BJ)": 3.7}}, {"state": "the path's start", "is": "a minimum", "energy_eV": -0.24, "lengths_Å": {"Br83–Br84": 2.29, "Si49–Br83": 4.76, "Si48–Br84": 5.83, "Si49–Si48": 2.4}, "bonded_neighbours_Å": {"Si48": "Si36 2.33, Si56 2.37, Si49 2.40, Si33 2.43", "Si49": "Cl73 2.04, Cl81 2.10, Si41 2.32, Si48 2.40", "Br83": "Br84 2.29", "Br84": "Br83 2.29"}, "hirshfeld_charges_e": {"Si48": -0.01, "Si49": 0.17, "Br83": 0.01, "Br84": 0.01}, "gap_eV": {"r²SCAN+rVV10": 1.6, "HSE06-D3(BJ)": 2.06}, "dipole_e_Å": -0.62}, {"state": "saddle 1", "is": "a saddle", "energy_eV": 0.45, "lengths_Å": {"Br83–Br84": 2.34, "Si49–Br83": 4.78, "Si48–Br84": 3.17, "Si49–Si48": 2.54}, "bonded_neighbours_Å": {"Si48": "Si56 2.43, Si33 2.44, Si36 2.44, Si49 2.54", "Si49": "Cl73 2.06, Cl81 2.08, Si41 2.31, Si48 2.54", "Br83": "Br84 2.34", "Br84": "Br83 2.34"}, "hirshfeld_charges_e": {"Si48": 0.0, "Si49": 0.16, "Br83": -0.02, "Br84": 0.04}, "gap_eV": {"r²SCAN+rVV10": 1.08, "HSE06-D3(BJ)": 1.63}, "dipole_e_Å": -0.59}, {"state": "intermediate 1", "is": "a minimum", "energy_eV": -0.47, "lengths_Å": {"Br83–Br84": 2.83, "Si49–Br83": 3.54, "Si48–Br84": 2.56, "Si49–Si48": 3.86}, "bonded_neighbours_Å": {"Si48": "Si33 2.34, Si56 2.34, Si36 2.38, Br84 2.56", "Si49": "Cl73 2.02, Cl81 2.02, Br84 2.31, Si41 2.35", "Br83": "Br84 2.83", "Br84": "Si49 2.31, Si48 2.56, Br83 2.83"}, "hirshfeld_charges_e": {"Si48": 0.02, "Si49": 0.23, "Br83": -0.35, "Br84": 0.12}, "gap_eV": {"r²SCAN+rVV10": 1.17, "HSE06-D3(BJ)": 1.55}, "dipole_e_Å": -1.18, "other_bonds_since_the_reactants": "Si49–Br84 formed"}, {"state": "saddle 2", "is": "a saddle", "energy_eV": -0.46, "lengths_Å": {"Br83–Br84": 2.87, "Si49–Br83": 3.24, "Si48–Br84": 2.5, "Si49–Si48": 3.95}, "bonded_neighbours_Å": {"Si48": "Si33 2.33, Si56 2.34, Si36 2.38, Br84 2.50", "Si49": "Cl73 2.02, Cl81 2.02, Br84 2.32, Si41 2.36", "Br83": "Br84 2.87", "Br84": "Si49 2.32, Si48 2.50, Br83 2.87"}, "hirshfeld_charges_e": {"Si48": 0.03, "Si49": 0.23, "Br83": -0.35, "Br84": 0.12}, "gap_eV": {"r²SCAN+rVV10": 1.19, "HSE06-D3(BJ)": 1.61}, "dipole_e_Å": -1.17}, {"state": "the path's end", "is": "a minimum", "energy_eV": -1.65, "lengths_Å": {"Br83–Br84": 3.29, "Si49–Br83": 2.27, "Si48–Br84": 2.29, "Si49–Si48": 4.46}, "bonded_neighbours_Å": {"Si48": "Br84 2.29, Si33 2.33, Si56 2.33, Si36 2.37", "Si49": "Cl73 2.07, Cl81 2.08, Br83 2.27, Br84 2.84, Si41 2.50", "Br83": "Si49 2.27", "Br84": "Si48 2.29, Si49 2.84"}, "hirshfeld_charges_e": {"Si48": 0.06, "Si49": 0.2, "Br83": -0.11, "Br84": 0.02}, "gap_eV": {"r²SCAN+rVV10": 1.63, "HSE06-D3(BJ)": 2.08}, "dipole_e_Å": -0.73, "other_bonds_since_the_reactants": "Si49–Br84 formed"}]}, "structures": {"about": "Positions in Å of the reacting groups and the atoms that hold them, with the vacuum along +z. The minima and saddles are r²SCAN+rVV10's. The slab is periodic in its plane, so two bonded atoms may be printed a cell apart.", "the path's start": "Si33 0.05 5.39 12.54; Si36 2.81 2.67 12.29; Si41 4.11 6.94 13.63; Si48 1.58 3.97 13.79; Si49 2.91 5.53 15.03; Si56 0.59 2.17 14.97; Cl73 1.32 6.18 16.13; Cl81 4.40 5.50 16.50; Br83 2.66 7.16 19.49; Br84 2.13 4.94 19.51", "saddle 1": "Si33 0.04 5.40 12.56; Si36 2.77 2.77 12.45; Si41 4.22 6.87 13.53; Si48 1.48 4.11 14.04; Si49 3.01 5.79 15.17; Si56 0.52 2.09 14.99; Cl73 2.31 7.59 15.87; Cl81 4.47 5.50 16.63; Br83 0.50 5.64 19.24; Br84 0.96 4.92 17.06", "saddle 2": "Si33 -0.05 5.42 12.37; Si36 2.77 2.79 12.32; Si41 4.23 6.84 13.90; Si48 1.27 4.02 13.69; Si49 3.35 6.41 16.05; Si56 0.42 2.18 14.86; Cl73 2.84 8.32 16.49; Cl81 4.73 5.83 17.41; Br83 1.50 5.83 18.64; Br84 1.32 5.31 15.83", "the path's end": "Si33 -0.11 5.41 12.24; Si36 2.80 2.80 12.30; Si41 4.26 6.79 14.13; Si48 1.16 3.97 13.55; Si49 3.62 6.25 16.49; Si56 0.45 2.17 14.86; Cl73 3.17 8.25 16.75; Cl81 5.45 5.73 17.32; Br83 2.35 5.45 18.19; Br84 1.22 5.65 15.10"}, "notes_on_the_results": {"doubts": ["The layer is crowded, with a Cl of the reacting atom 2.93 Å from another atom's, and the energies include that strain or its relief."]}, "run_times": ["search for the lowest product with the learned potential PET-MAD and D3(BJ), 2 runs (82 to 84 atoms): 201 to 278 s each on 16 vCPUs (AMD EPYC).", "relaxations with the learned potential PET-MAD and D3(BJ) (82 atoms): 131 s on 8 vCPUs (AMD EPYC).", "search for the step's paths with the learned potential PET-MAD and D3(BJ), 2 runs (84 atoms): 1,587 to 3,762 s each on 16 vCPUs (AMD EPYC).", "starts for a second search with the learned potential PET-MAD and D3(BJ), 2 runs (84 atoms): 189 to 203 s each on 8 vCPUs (AMD EPYC, Intel Xeon).", "searches for saddles and their ends with a learned potential, and not DFT, 2 runs (84 atoms): 90 to 235 s each on one shared H100.", "single points on a second search's paths with the learned potential PET-MAD and D3(BJ), 2 runs (84 atoms): 58 to 151 s each on 4 vCPUs (AMD EPYC, Intel Xeon).", "single points of a molecule or a capped cluster in HSE06-D3(BJ), ωB97M-V, r²SCAN+rVV10, in a triple-zeta basis, in PySCF, 2 runs (2 to 20 atoms): 13 to 143 s each on 8 vCPUs (AMD EPYC, Intel Xeon).", "single points of a molecule or a capped cluster in HSE06-D3(BJ), ωB97M-V, r²SCAN+rVV10, in a triple-zeta basis, in PySCF, 5 runs (22 atoms): 255 to 349 s each on 16 vCPUs (AMD EPYC).", "search for open lines to the bond with the learned potential PET-MAD and D3(BJ) (84 atoms): 213 s on 16 vCPUs (Intel Xeon).", "search for an intact product with the learned potential PET-MAD and D3(BJ) (84 atoms): 460 s on 16 vCPUs (AMD EPYC)."]}